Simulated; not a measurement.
{"title": "Ligand's removal by adsorbed hydrogen, on bare W(110): first HF dissociates at a bond to H; and in this step the two parts join again and leave", "sort": "ligand's removal by adsorbed hydrogen", "process": "Steps of this sort occur in the reducing step of a metal's deposition. These molecules and this surface are one of many combinations that were calculated for comparison, and need not be a working process.", "equation": "F* + H* → HF", "notation": "A star marks what is bound to the surface.", "surface": "bare W(110), carrying the product of HF → F* + H*", "molecules": ["HF, hydrogen fluoride"], "series": [{"series": "on several surfaces: first HF dissociates at a bond to H; and in this step the two parts join again and leave", "what_changes": "the surface", "here": "bare W(110)"}, {"series": "on bare W(110): first HL dissociates at a bond to H; and in this step the two parts join again and leave", "what_changes": "the ligand L", "here": "F"}], "method": {"slab": "The slab was cut from the bulk crystal, with 4 atomic layers. The lowest 2 are held at the bulk's places. The cell has r²SCAN+rVV10's own lattice constants. For this record DFT relaxed all but the 32 held atoms of the slab's 66 (W₆₄HF), in a periodic cell of 10.95 by 10.95 Å at 109° (1.13 nm²) that is 22.5 Å high.", "dft": "Plane-wave PAW DFT in our DFT code, with a cutoff of 570 eV (around which the plane waves fade out), a 3×3 mesh of k-points centred on Γ, Gaussian smearing of 0.2 eV and a dipole correction. Each gas is one molecule in a box, at the same cutoff. Structures were converged on r²SCAN+rVV10's own forces, to 0.03 eV/Å unless a doubt says otherwise, by our optimiser, in which a learned potential only chooses the next point. Each energy is then a single point with a search for lower electronic states, magnetic ones included. The values in rev-vdW-DF2 and RPBE are such single points on r²SCAN+rVV10's structures, and not those methods' own minima or saddles. RPBE has no dispersion term, so can put a state that dispersion binds, as it does a large adsorbed molecule, far too high.", "search": "Paths were searched with the potential PET-MAD (PET-MAD-S 1.6, learned from r²SCAN without spin), with D3(BJ) added. From 1 choice of reacting atoms it relaxed 189 poses with the bonds half made, tried to climb from 2 of them to saddles, and drove the bonds from 20 other starts, and found 20 paths, repeats included. A second learned potential made 116 further searches for saddles. 7 of the lowest paths were then tried in DFT. The record gives one that runs downhill from the gas if there is one, and otherwise the lowest, preferring those without side reactions. Each saddle has a negative curvature in DFT, and was followed down on both sides. A lower path, or another reaction altogether, may exist.", "zero_point_terms": "They are harmonic, from the vibrations of 7 atoms at and around the reacting bonds, with all the others held. Each is for r²SCAN+rVV10's own states, and needn't suit a method whose value is between others.", "warnings": "The optimiser's points go through the program's interface for dynamics, which can warn of a trajectory's energy whenever the search jumps to an unrelated structure. A real change of electronic state at a given structure shows against its single point, and is then listed as a doubt."}, "known_errors": ["Too few measurements were found to check this sort of step. Against the barrier to H₂'s desorption from Cu(111), derived from experiments, r²SCAN+rVV10 was 0.10 eV too high (11% of its size). On the same structures the error was 0.01 eV (1%) in rev-vdW-DF2, 0.01 eV (1%) in RPBE.", "In 97 random steps of this kind, searched with one potential, a second search with twice the tries found a path more than 0.1 eV lower, or one with no barrier, in 16, where barriers averaged 0.9 eV. Three slower ones hadn't ended, and neither search can find a mechanism that wasn't among its routes.", "On our structures, mostly of non-metals, VASP's single points repeated 133 of r²SCAN+rVV10's barriers to 0.008 eV on average (1% of their mean size), and 159 reaction energies to 0.012 eV (1%). A finer k-mesh moved such values by under 0.01 eV on average (under 1%), and by 0.17 eV at most.", "Energies are electronic ones, extrapolated to no smearing, with no zero-point, thermal or entropy terms and no spin–orbit coupling. They hold for this slab and coverage, and the slab's size wasn't varied for this case."], "reacting_bonds": {"site_and_mechanism": "from neighbouring sites", "bonds_to_form": ["H66–F65"], "bonds_free_to_break_or_stay": ["H66–W49", "H66–W52", "H66–W53", "F65–W63", "F65–W64"]}, "outcome": "Two saddles were found on the path. The path's largest rise is from the surface before the step to the products apart.", "values": [{"quantity": "barrier", "definition": "The energy of saddle 2 less that of the surface before the step. It's the path's largest rise from a minimum to a later saddle.", "eV": {"r²SCAN+rVV10": 1.86, "rev-vdW-DF2": 1.67, "RPBE": 1.55}, "agreement": "The slab's 2 methods with dispersion span 0.19 eV, or 10% of r²SCAN+rVV10's value.", "zero_point_term_to_add_eV": {"r²SCAN+rVV10": -0.07}}, {"quantity": "reverse barrier", "definition": "The energy of saddle 2 less that of the path's end. It's the largest such rise on the way back from the path's end.", "eV": {"r²SCAN+rVV10": 0.08, "rev-vdW-DF2": 0.08, "RPBE": 0.13}, "agreement": "The slab's 2 methods with dispersion span 0.00 eV.", "zero_point_term_to_add_eV": {"r²SCAN+rVV10": -0.12}}, {"quantity": "largest rise", "definition": "Each method's own largest rise from one state to a later one, between the reactants and the products, among the states that it calculated. In r²SCAN+rVV10 it's from the surface before the step to the products apart.", "eV": {"r²SCAN+rVV10": 2.19, "rev-vdW-DF2": 1.89, "RPBE": 1.55}, "agreement": "The slab's 2 methods with dispersion span 0.30 eV, or 14% of r²SCAN+rVV10's value.", "zero_point_term_to_add_eV": {"r²SCAN+rVV10": 0.03}}, {"quantity": "reaction energy", "definition": "The energy of the products apart less that of the surface before the step. It's negative where the step releases energy. The surface after was relaxed from this path's end, and may not be in its lowest form.", "eV": {"r²SCAN+rVV10": 2.19, "rev-vdW-DF2": 1.89, "RPBE": 1.43}, "agreement": "The slab's 2 methods with dispersion agree on the sign, and span 0.30 eV, or 14% of r²SCAN+rVV10's value. RPBE, without dispersion, has the same sign as r²SCAN+rVV10.", "zero_point_term_to_add_eV": {"r²SCAN+rVV10": 0.03}}, {"quantity": "reaction energy before anything leaves", "definition": "The energy of the path's end less that of the surface before the step.", "eV": {"r²SCAN+rVV10": 1.77, "rev-vdW-DF2": 1.59, "RPBE": 1.42}, "agreement": "The slab's 2 methods with dispersion agree on the sign, and span 0.18 eV, or 10% of r²SCAN+rVV10's value. RPBE, without dispersion, has the same sign as r²SCAN+rVV10.", "zero_point_term_to_add_eV": {"r²SCAN+rVV10": 0.05}}, {"quantity": "desorption energy of what leaves", "definition": "The energy of the products apart less that of the path's end. It includes the surface's relaxation afterwards, and no barrier to it was searched for.", "eV": {"r²SCAN+rVV10": 0.41, "rev-vdW-DF2": 0.3, "RPBE": 0.01}, "agreement": "The slab's 2 methods with dispersion agree on the sign, and span 0.11 eV, or 27% of r²SCAN+rVV10's value.", "zero_point_term_to_add_eV": {"r²SCAN+rVV10": -0.02}}], "rate_constants": {"about": "log₁₀ of rates in s⁻¹ over one saddle at one site, by harmonic transition-state theory. Each takes its method's energies, and r²SCAN+rVV10's quantum vibrations of the atoms that the zero-point terms cover, with those under 50 cm⁻¹ raised to that. The spread is that of the methods with dispersion. It isn't the whole error, since tunnelling, other paths, anharmonic motion and the other atoms' entropy are left out. None is given where a barrier is too low for the theory, or from a molecule that the method binds by under 3kT. They haven't been checked against measurements, and aren't rates of growth or etching.", "tables": [{"of": "From the surface before the step over saddle 2. The products lie above this saddle, so the whole step can be far slower.", "rates": [{"celsius": 100, "log10_per_second": {"r²SCAN+rVV10": -11.2, "rev-vdW-DF2": -8.7, "RPBE": -7.1}, "spread_in_decades": 2.5}, {"celsius": 200, "log10_per_second": {"r²SCAN+rVV10": -6.0, "rev-vdW-DF2": -4.1, "RPBE": -2.8}, "spread_in_decades": 1.9}, {"celsius": 300, "log10_per_second": {"r²SCAN+rVV10": -2.6, "rev-vdW-DF2": -1.0, "RPBE": 0.1}, "spread_in_decades": 1.6}, {"celsius": 400, "log10_per_second": {"r²SCAN+rVV10": -0.2, "rev-vdW-DF2": 1.1, "RPBE": 2.1}, "spread_in_decades": 1.3}]}]}, "notes": ["Where two minima follow each other on the path, the saddle between them wasn't located. They can differ in conformation or in bonding.", "A separate search over sites and conformers found no product of this equation alone that lies more than 0.05 eV below this path's."], "states": {"about": "All of these are r²SCAN+rVV10's, unless a key names another method. An atom's number is its place in the cell, and a bonded neighbour is any atom within about 1.3 times the sum of the covalent radii, which at a saddle can be a mere contact. Energies count from the surface before the step, with any arriving gas far away. An imaginary wavenumber is from DFT's curvature along a direction that the optimiser's model gave, so its size is a lower limit. Stiff vibrations are the harmonic ones above 1300 cm⁻¹, of the atoms around the reacting bonds alone. Where a molecule has no bound empty level, its LUMO is a state of its box. A d band's centre is taken from 10 eV below the Fermi level to 5 eV above. The dipole is the whole cell's, and is positive where its positive end is on top.", "in_order": [{"state": "the surface before the step", "is": "a minimum", "energy_eV": 0.0, "lengths_Å": {"H66–F65": 4.01, "H66–W49": 1.91, "H66–W52": 2.04, "H66–W53": 2.04, "F65–W63": 2.13, "F65–W64": 2.13}, "bonded_neighbours_Å": {"W49": "H66 1.91, 10 W at 2.67 to 3.19", "W52": "H66 2.04, 10 W at 2.63 to 3.21", "W53": "H66 2.04, 10 W at 2.69 to 3.13", "W63": "F65 2.13, 10 W at 2.70 to 3.21", "W64": "F65 2.13, 10 W at 2.70 to 3.20", "F65": "W64 2.13, W63 2.13", "H66": "W49 1.91, W53 2.04, W52 2.04"}, "bader_charges_e": {"W49": 0.14, "W52": 0.1, "W53": 0.09, "W63": 0.24, "W64": 0.25, "F65": -0.73, "H66": -0.49}, "work_function_eV": 4.99, "d_band_centres_from_the_fermi_level_eV": {"W49": -0.37, "W52": -0.38, "W53": -0.35, "W63": -0.25, "W64": -0.24}, "dipole_e_Å": 0.05}, {"state": "the path's start", "is": "a minimum", "energy_eV": 0.0, "lengths_Å": {"H66–F65": 3.21, "H66–W49": 1.91, "H66–W52": 2.04, "H66–W53": 2.05, "F65–W63": 2.32, "F65–W64": 2.11}, "other_bonds_since_the_reactants": "W52–F65 formed"}, {"state": "saddle 1", "is": "a saddle", "energy_eV": 0.02, "lengths_Å": {"H66–F65": 2.91, "H66–W49": 1.92, "H66–W52": 2.06, "H66–W53": 2.02, "F65–W63": 2.71, "F65–W64": 2.09}, "angles_deg": {"W49–H66–F65": 92, "W52–H66–F65": 49, "W53–H66–F65": 151, "W63–F65–H66": 125, "W64–F65–H66": 94}, "imaginary_wavenumber_per_cm": 56, "bonded_neighbours_Å": {"W49": "H66 1.92, 10 W at 2.64 to 3.19", "W52": "H66 2.06, F65 2.21, 10 W at 2.70 to 3.19", "W53": "H66 2.02, 10 W at 2.69 to 3.18", "W63": "10 W at 2.64 to 3.19", "W64": "F65 2.09, 10 W at 2.68 to 3.19", "F65": "W64 2.09, W52 2.21", "H66": "W49 1.92, W53 2.02, W52 2.06"}, "bader_charges_e": {"W49": 0.13, "W52": 0.31, "W53": 0.09, "W63": 0.01, "W64": 0.25, "F65": -0.74, "H66": -0.49}, "work_function_eV": 4.97, "dipole_e_Å": 0.07}, {"state": "intermediate 1", "is": "a minimum", "energy_eV": 0.02, "lengths_Å": {"H66–F65": 2.75, "H66–W49": 1.92, "H66–W52": 2.08, "H66–W53": 1.99, "F65–W63": 2.96, "F65–W64": 2.1}, "other_bonds_since_the_reactants": "W52–F65 formed"}, {"state": "intermediate 2", "is": "a minimum", "energy_eV": 0.15, "lengths_Å": {"H66–F65": 2.81, "H66–W49": 1.89, "H66–W52": 2.92, "H66–W53": 1.88, "F65–W63": 3.84, "F65–W64": 3.51}, "other_bonds_since_the_reactants": "W52–F65 formed"}, {"state": "saddle 2", "is": "a saddle", "energy_eV": 1.86, "lengths_Å": {"H66–F65": 1.13, "H66–W49": 2.42, "H66–W52": 2.14, "H66–W53": 2.44, "F65–W63": 4.28, "F65–W64": 3.71}, "angles_deg": {"W49–H66–F65": 130, "W52–H66–F65": 77, "W53–H66–F65": 150, "W63–F65–H66": 115, "W64–F65–H66": 88}, "imaginary_wavenumber_per_cm": 888, "bonded_neighbours_Å": {"W49": "10 W at 2.65 to 3.20", "W52": "H66 2.14, F65 2.19, 10 W at 2.73 to 3.18", "W53": "10 W at 2.68 to 3.18", "W63": "10 W at 2.66 to 3.17", "W64": "10 W at 2.66 to 3.20", "F65": "H66 1.13, W52 2.19", "H66": "F65 1.13, W52 2.14"}, "bader_charges_e": {"W49": -0.02, "W52": 0.26, "W53": -0.05, "W63": -0.05, "W64": -0.04, "F65": -0.71, "H66": 0.3}, "work_function_eV": 5.09, "dipole_e_Å": -0.01}, {"state": "the path's end", "is": "a minimum", "energy_eV": 1.77, "lengths_Å": {"H66–F65": 0.96, "H66–W49": 3.2, "H66–W52": 2.49, "H66–W53": 2.99, "F65–W63": 4.2, "F65–W64": 3.79}, "stiff_vibrations_per_cm": [3354], "bonded_neighbours_Å": {"W49": "10 W at 2.66 to 3.19", "W52": "F65 2.38, 10 W at 2.72 to 3.18", "W53": "10 W at 2.68 to 3.18", "W63": "10 W at 2.67 to 3.17", "W64": "10 W at 2.67 to 3.19", "F65": "H66 0.96, W52 2.38", "H66": "F65 0.96"}, "bader_charges_e": {"W49": -0.07, "W52": 0.12, "W53": -0.13, "W63": -0.06, "W64": -0.05, "F65": -0.77, "H66": 0.69}, "work_function_eV": 4.9, "dipole_e_Å": 0.11, "other_bonds_since_the_reactants": "W52–F65 formed"}, {"state": "the surface after the step", "is": "a minimum", "bonded_neighbours_Å": {"W49": "10 W at 2.68 to 3.16", "W52": "10 W at 2.68 to 3.16", "W53": "10 W at 2.68 to 3.16", "W63": "10 W at 2.68 to 3.16", "W64": "10 W at 2.68 to 3.16"}, "bader_charges_e": {"W49": -0.06, "W52": -0.06, "W53": -0.06, "W63": -0.06, "W64": -0.06}, "work_function_eV": 4.99, "dipole_e_Å": 0.06}, {"state": "the leaving gas", "is": "a molecule of HF", "lengths_Å": {"H66–F65": 0.92}, "stiff_vibrations_per_cm": [4092], "bonded_neighbours_Å": {"F65": "H66 0.92", "H66": "F65 0.92"}, "bader_charges_e": {"F65": -0.72, "H66": 0.72}, "homo_lumo_gap_eV": {"r²SCAN+rVV10": 9.74}}]}, "structures": {"about": "Positions in Å of the reacting groups and the atoms that hold them, with the vacuum along +z. The slab is periodic in its plane, so two bonded atoms may be printed a cell apart. The minima and saddles are r²SCAN+rVV10's.", "the path's start": "W49 3.64 5.19 12.64; W52 4.62 2.56 12.68; W53 6.40 5.16 12.66; W63 2.76 -0.03 12.66; W64 1.77 2.62 12.65; F65 2.98 1.74 14.14; H66 4.91 4.28 13.75", "saddle 1": "W49 3.65 5.21 12.62; W52 4.60 2.54 12.70; W53 6.41 5.16 12.66; W63 2.75 -0.06 12.63; W64 1.79 2.62 12.68; F65 3.08 2.10 14.24; H66 4.92 4.29 13.73", "saddle 2": "W49 3.67 5.19 12.63; W52 4.57 2.57 12.72; W53 6.39 5.18 12.66; W63 2.73 -0.01 12.63; W64 1.82 2.58 12.62; F65 4.75 3.05 14.85; H66 4.99 3.99 14.27", "the path's end": "W49 3.66 5.18 12.63; W52 4.56 2.58 12.70; W53 6.40 5.18 12.64; W63 2.73 -0.01 12.63; W64 1.82 2.58 12.63; F65 4.71 2.79 15.06; H66 5.25 3.56 14.88"}, "run_times": ["search for the lowest product with the learned potential PET-MAD and D3(BJ), 2 runs (66 atoms): 91 to 103 s each on 16 vCPUs (AMD EPYC).", "first guesses at the step's saddles with the learned potential PET-MAD and D3(BJ), 2 runs (66 atoms): 125 to 292 s each on 16 vCPUs (AMD EPYC).", "relaxations with a learned potential, and not DFT, 2 runs (64 to 66 atoms): 5 to 34 s each on one shared H100.", "checks of the proposed structures with the learned potential PET-MAD and D3(BJ), 3 runs (66 atoms): 14 to 25 s each on 8 vCPUs (Intel Xeon).", "r²SCAN+rVV10 relaxation in our DFT code, with the learned potential PET-MAD choosing the steps, 9 runs (64 to 66 atoms): 110 to 315 s each on 16 vCPUs (AMD EPYC, Intel Xeon, Intel Xeon 6975P-C).", "r²SCAN+rVV10 single point in our DFT code, with a search for lower electronic states, 15 runs (64 to 66 atoms): 492 to 1,132 s each on 16 vCPUs (AMD EPYC, AMD EPYC 9755, Intel Xeon, Intel Xeon 6975P-C).", "r²SCAN+rVV10 relaxation of a molecule in our DFT code, with the learned potential PET-MAD choosing the steps, 2 runs (2 atoms): 13 to 22 s each on 8 vCPUs (AMD EPYC).", "r²SCAN+rVV10 single point of a molecule in our DFT code, with a search for lower electronic states, 2 runs (2 atoms): 13 to 20 s each on 8 vCPUs (AMD EPYC, AMD EPYC 9755).", "search for the step's paths with the learned potential PET-MAD and D3(BJ) (66 atoms): 948 s on 16 vCPUs (AMD EPYC).", "searches for saddles and their ends with a learned potential, and not DFT, 3 runs (66 atoms): 5 to 97 s each on one shared H100.", "turning groups about their bonds, with no energies: 3 s on 4 vCPUs (AMD EPYC).", "r²SCAN+rVV10 search for saddles and their ends in our DFT code, with the learned potential PET-MAD choosing the steps (66 atoms): 27,446 s on 16 vCPUs (Intel Xeon).", "rev-vdW-DF2 single point of a molecule in our DFT code, with a search for lower electronic states (2 atoms): 22 s on 8 vCPUs (AMD EPYC 9755).", "RPBE single point of a molecule in our DFT code, with a search for lower electronic states (2 atoms): 6 s on 8 vCPUs (AMD EPYC 9755).", "rev-vdW-DF2 single point in our DFT code, with a search for lower electronic states (66 atoms): 609 s on 16 vCPUs (AMD EPYC 9755).", "RPBE single point in our DFT code, with a search for lower electronic states (66 atoms): 540 s on 16 vCPUs (Intel Xeon).", "rev-vdW-DF2 single points on 4 structures in our DFT code, with a search for lower electronic states (66 atoms): 1,155 s on 16 vCPUs (AMD EPYC).", "RPBE single points on 4 structures in our DFT code, with a search for lower electronic states (66 atoms): 1,048 s on 16 vCPUs (AMD EPYC).", "r²SCAN+rVV10 force constants by finite differences in our DFT code, 5 runs (64 to 66 atoms): 1,055 to 5,218 s each on 16 vCPUs (Intel Xeon, Intel Xeon 6975P-C).", "r²SCAN+rVV10 force constants by finite differences in our DFT code (2 atoms): 46 s on 8 vCPUs (AMD EPYC 9755)."]}